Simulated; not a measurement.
{"series": "The residual resistivity of Al3Sc (L12) with Ti on sites of Sc", "what_changes": "their number", "about": "These values are gathered from the members' own records, and the series may have further members that aren't given here. A pair of members is compared in the methods that have both. The methods disagree on it if two put it in opposite orders, each by more than any stated margin, and it's otherwise too close to tell if one is within that margin. Signs are counted likewise. A percentage is null where the mean size is within the margin. Agreement between methods doesn't show that they're right.", "quantities": [{"quantity": "the residual resistivity, in µΩ·cm", "methods_and_checks": ["The Kubo–Greenwood formula on plane-wave DFT in VASP, with our own extrapolation from an added scattering rate η to none, in three random supercells of about 200 sites, with their atoms at rest after relaxations by a learned potential and then PBEsol. The cells' scatter leaves a value unsure by several per cent or more, in all the methods alike, so close members' order is unsure. We didn't calculate whether a crystal would hold so much disorder. We compared about 680 of our results with about 3 defects for each 100 sites, in PBEsol, with the dilute limit by another method and program, which they needn't match exactly. In hosts with ample carriers, about 530 defects with no spin gave a median of 0.99 times that limit, with four fifths between 0.78 and 1.22 times, and all between 0.3 and 2.5. Another 70 weak scatterers, whose limit is under 5 µΩ·cm, gave 0.8 to 2.3 times, and 34 that were run with spin 0.2 to 1.9. In semimetals and other hosts with few carriers, 46 gave 0.1 to 3.3 times. That leaves out the cases that we call unresolved and ten whose guests lay in another place, and no larger amount was compared. The functionals share these errors, so their spread is no bound on them. This method narrowly passed its lab check on crystals. r²SCAN (or PBEsol, for three with moments) was off by a factor of 1.32 on average, where our limit for passing is 1.35, against the measured residual resistivities of 21 crystals with 2 to 26% of vacancies or solutes. It gave 0.6 to 1.3 times the measured value, but 3.5 times for one nitride whose perfect crystal is unstable. It put in the right order all ten pairs that differ only in amount, and whose measured values differ by over 20%. None had interstitials or exchanged atoms, and none was of NiAl, TiN, Ru, Mo, Rh or Ir."], "members": [{"member": "2.9 for each 100 of all its sites, which is 12% of its Sc sites", "note": "In r²SCAN, PBEsol and LDA the cells differ so much that the value is over 15% unsure. In r²SCAN, PBEsol and LDA a higher range of η moves the value by over 20%.", "r²SCAN": 6.6, "PBEsol": 6.6, "LDA": 6.5}, {"member": "5.8 for each 100 of all its sites, which is 23% of its Sc sites", "note": "In r²SCAN, PBEsol and LDA a higher range of η moves the value by over 20%.", "r²SCAN": 9.8, "PBEsol": 9.5, "LDA": 9.4}, {"member": "12.0 for each 100 of all its sites, which is 48% of its Sc sites", "note": "In r²SCAN, PBEsol and LDA a higher range of η moves the value by over 20%.", "r²SCAN": 17.2, "PBEsol": 15.9, "LDA": 15.7}], "agreement": {"margin": 2.0, "all methods": {"on_each_member's_sign": {"agree": 3, "disagree": 0}, "on_each_pair's_order": {"agree": 3, "disagree": 0}}, "PBEsol against r²SCAN": {"on_each_member's_sign": {"agree": 3, "disagree": 0}, "on_each_pair's_order": {"agree": 3, "disagree": 0}, "mean_difference": -0.533, "mean_absolute_difference_as_percent_of_the_mean_size": 4.8, "mean_absolute_difference_in_changes_between_members_as_percent_of_their_mean_size": 12.3}, "LDA against r²SCAN": {"on_each_member's_sign": {"agree": 3, "disagree": 0}, "on_each_pair's_order": {"agree": 3, "disagree": 0}, "mean_difference": -0.667, "mean_absolute_difference_as_percent_of_the_mean_size": 6.0, "mean_absolute_difference_in_changes_between_members_as_percent_of_their_mean_size": 13.2}}}]}